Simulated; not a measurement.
{"step": "RuCl4* + AlH3* → AlH3Cl* + RuCl3*", "face": "RuAl(110)", "about": "Part of a network of reactions for the thermal atomic layer deposition of RuAl on itself. The slab was cut from the crystal at rev-vdW-DF2's lattice (a = 2.993 Å), and is 6.3 Å thick, with its lowest 50% of atoms held and Al and Ru outermost. In rev-vdW-DF2 its surface energy is 42% above that of the lowest face that was tried, (100), at chemical potentials midway between those of the film's equilibria with its two neighbouring solids. In rev-vdW-DF2's tests of this slab with Cl, CO and an adatom, a finer k-mesh than the energies' moved an energy of adsorption by up to 0.007 eV (0.4%), a wider cell (where the site was the same) by 0.01 eV (0.6%), and more held layers by 0.05 eV (2.7%), where the percentages are of those energies' mean size. The clean slab has no moment in rev-vdW-DF2, but r²SCAN+rVV10 has a magnetic state that is 1 meV an atom lower, which isn't used.", "method": "Plane-wave PAW DFT in our DFT code. rev-vdW-DF2 made the structures and vibrations, from starts that learned potentials proposed, and r²SCAN+rVV10, optB88-vdW and RPBE are single points on those structures. optB88-vdW is close kin to rev-vdW-DF2, so their agreement shows little, and RPBE has no dispersion, so it binds large fragments too weakly. A star marks what is adsorbed. Each fragment is alone in its cell on a clean face, where a film that grows is crowded and rough. Energies are electronic, with no zero-point energy unless they say so. The slab is Al32Ru32, with its lowest 32 atoms held, in a cell of 1.01 nm² by 22.5 Å, with a dipole correction. Its k-mesh is 2×2 shifted for structures and 3×3 for energies, which are extrapolated from a Gaussian smearing of 0.2 eV. Each energy had a search for lower electronic states. rev-vdW-DF2's also tested for a magnet, and the other methods have spin only where it found one. Wavenumbers are with the slab held still, so by the reduced mass the stretch of a bond to one of its atoms is too low, by up to about half where that atom is much the lighter. Reactants and products are each at their lowest found, and apart, from runs that aren't among those timed here. For a metal complex that any cycle doses, a whole silane, H2, O2, O3 and N2O, that is only among the forms in which it lands from the gas. Atoms count as bonded within 1.22 times the sum of their covalent radii plus 0.1 Å, and hollows of different stacking aren't told apart.", "search": "The learned potential PET-MAD began 36 scans and 80 guesses with the bonds half made, and refined the lowest, which it also tried at 24 other places. Another learned potential climbed from 32 copies of the lowest tops. DFT tried 2 of the lowest paths, and a lower one may exist. Moves between sites and conformers are taken to be faster than the step. One calculator jumped between all these structures, which is the likely cause of any warning on its trajectory's energy.", "known_errors": ["Against 15 barriers of small molecules on Ru, Rh, Ir and NiAl, derived from measurements (three are those of functionals that match molecular beams, one of them RPBE), the mean absolute error was 0.41 eV (46% of the mean size) in rev-vdW-DF2, 0.50 (55%) in r²SCAN+rVV10, 0.35 (39%) in optB88-vdW and 0.16 (18%) in RPBE. On average rev-vdW-DF2 put the 7 from the gas 0.56 eV (77%) too low, the 5 splittings on the surface 0.29 eV (31%) too low and the 3 recombinations 0.28 eV (22%) too high. In rev-vdW-DF2, 29 differences between them of over 0.2 eV (0.87 on average) were 58% off, and 86% had the right sign. So rev-vdW-DF2 missed our pass mark (0.2 eV and 25%, with differences under 50% off and 85% right in sign). RPBE met it. Trends between faces are barely tested. No measured case had a halogen, a precursor or a large ligand, or was on Mo or a silicide.", "In all 26 whole reactions that were checked against tabulated enthalpies (of metal halides, carbonyls and RuO₄), all four methods put the way from the gaseous precursor to the film too far uphill, by a mean 1.6 to 1.9 eV a molecule (47% to 57% of the mean size). Their spread doesn't show this error, and how it's shared among the steps is unknown.", "A random 162 steps were searched again on PET-MAD alone, about three times as hard and from another seed. In rev-vdW-DF2 its top was over 0.1 eV lower (about 14% of a typical barrier) in 24, and that much higher in 11. Only 10 of the lower ones were converged saddles that lead to the products, and those were at most 0.5 eV lower.", "As a test of the program alone, VASP made r²SCAN+rVV10 single points on the same structures for 1099 steps of smaller fragments without spin. Its barriers differed from our DFT code's by a mean 0.004 eV (0.6% of their mean size), and by at most 0.03."], "outcome": "On the lowest proposed path DFT couldn't converge this step's saddle, so the barrier is only an estimate, which may be too high or too low. The top is no stationary point: DFT relaxed it with its reacting coordinates held where PET-MAD's path was highest, and with springs on any other bond within the adsorbate that was about to part. ", "reaction_energy_eV": {"rev-vdW-DF2": 0.65, "r²SCAN+rVV10": 0.57, "optB88-vdW": 0.71, "RPBE": 0.52, "range": "0.19 eV, 31% of their mean size (0.14 eV without RPBE)", "signs": "agree"}, "in_rev-vdW-DF2": {"apart": {"RuCl4*": "Ru to 1 Al; Cl to 1 Ru (×4)", "AlH3*": "Al to 2 Al and 2 Ru; H to 1 Ru (×2)", "AlH3Cl*": "Al to 1 Al and 2 Ru; H to 1 Ru (×2); H to 1 Al and 2 Ru", "RuCl3*": "Ru to 2 Al and 2 Ru; Cl to 1 Ru; Cl to 2 Ru (×2)"}, "at_the_top": {"bonds_to_the_slab_Å": {"Ru1–Al(s)": [2.36], "Ru1–Ru(s)": [2.5, 2.87], "Cl2–Ru(s)": [2.37], "Cl3–Al(s)": [2.52, 2.68], "Cl3–Ru(s)": [2.74], "Cl4–Ru(s)": [2.59], "Cl4–Al(s)": [2.64], "Cl5–Ru(s)": [2.46], "Al6–Ru(s)": [2.45, 2.48], "Al6–Al(s)": [2.95, 3.04], "H7–Ru(s)": [1.68], "H9–Ru(s)": [1.68]}, "own_bonds_Å": {"Ru1–Cl2": 2.32, "Ru1–Cl4": 2.38, "Ru1–Cl5": 2.52, "Al6–H7": 1.9, "Al6–H8": 1.58, "Al6–H9": 1.89}, "bader_charge_e": -1.53, "bader_charges_e": {"Ru1": 0.09, "Cl2": -0.44, "Cl3": -0.7, "Cl4": -0.55, "Cl5": -0.49, "Al6": 2.04, "H7": -0.4, "H8": -0.68, "H9": -0.4}, "work_function_eV": {"clean": 4.91, "with_it": 5.2}, "d_band_centre_of_the_bonded_atoms_when_clean_eV": -0.83, "largest_move_of_a_slab_atom_Å": 0.25, "wavenumbers_cm-1": "65i 58 65 76 91 102 126 143 148 158 167 189 195 205 223 266 308 310 328 384 451 531 818 843 1701 1716 1906", "structure_Å": "Ru1 0.00 0.00 1.91; Cl2 -0.32 2.23 2.44; Cl3 -3.36 0.78 2.01; Cl4 0.48 -2.30 2.26; Cl5 2.49 0.25 2.23; Al6 -4.40 3.44 2.01; H7 -5.99 2.53 1.51; H8 -4.56 3.47 3.58; H9 -2.90 4.53 1.65; Al(s) 0.96 -0.23 -0.23; Ru(s) -1.71 -0.29 0.11; Ru(s) 0.02 2.22 0.09; Al(s) -2.56 2.23 -0.10; Al(s) -4.37 -0.29 -0.04; Al(s) -0.88 -2.74 0.04; Ru(s) 1.74 -2.71 0.04; Ru(s) 3.48 -0.28 0.04; Al(s) -6.08 4.68 -0.06; Ru(s) -3.47 4.61 0.06; Ru(s) -5.25 2.20 0.04"}}, "notes": ["Past the top further bonds part, to give AlH2Cl* + RuCl2* + Cl* + H*, so the path doesn't end at the equation's products, and any backward rate follows only from detailed balance."], "run_times": ["a search for a fragment's poses with the learned potential PET-MAD (69 atoms): 853 s on 16 vCPUs (Intel Xeon).", "a search for a step's saddles with the learned potential PET-MAD (73 atoms): 1,558 s on 16 vCPUs (Intel Xeon).", "rev-vdW-DF2 search for a saddle and its ends in our DFT code, with the learned potential PET-MAD choosing the steps (73 atoms): 2,869 s on 16 vCPUs (Intel Xeon).", "rev-vdW-DF2 relaxation of a slab in our DFT code (64 atoms): 22 s on 16 vCPUs (AMD EPYC).", "rev-vdW-DF2 single point on a slab in our DFT code, with a search for lower electronic states, 3 runs (64 to 73 atoms): 40 to 566 s each on 16 vCPUs (AMD EPYC, Intel Xeon).", "r²SCAN+rVV10 single point on a slab in our DFT code, with a search for lower electronic states, 2 runs (64 to 73 atoms): 60 to 157 s each on 16 vCPUs (AMD EPYC, Intel Xeon).", "optB88-vdW single point on a slab in our DFT code, with a search for lower electronic states, 2 runs (64 to 73 atoms): 39 to 61 s each on 16 vCPUs (Intel Xeon).", "RPBE single point on a slab in our DFT code, with a search for lower electronic states, 2 runs (64 to 73 atoms): 22 to 25 s each on 16 vCPUs (AMD EPYC, Intel Xeon).", "searches for saddles and their ends with a learned potential, and not DFT (73 atoms): 34 s on one shared H100.", "rev-vdW-DF2 force constants of an adsorbate by finite differences in our DFT code, 2 runs (73 atoms): 248 to 258 s each on 16 vCPUs (AMD EPYC)."]}